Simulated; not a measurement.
{"formula": "Sc6Pd5Ga", "space_group": "Cmmm", "property": "orbital make-up of the electronic states", "method": {"name": "r²SCAN, with Löwdin's projections of the states", "program": "our DFT code", "known_error": "In our tests on 61 crystals, our DFT code and VASP agreed within 0.05 eV on a centre and 1 point on a share nine times in ten, but another choice of orbitals often changes a share by 10 to 60% of itself, and typically moves a centre by 0.1 eV, or by 0.3 for an early metal's d and 0.7 for a metal's p."}, "notes": ["Our DFT code projects the states on free atoms' orbitals, made orthogonal by Löwdin's method, and our own script averages over energy, so counts and shares are approximate.", "A shell's centre is the mean energy of the middle 80% of its filled states, over all its element's atoms, and its marks are the means around their 10% and 90% points. Its count includes its share of the bonds, so a formally empty shell has one too.", "Energies are from the Fermi level, and states are counted down to −12 eV, or −17 for Sc 3d, Ga 4s and Ga 4p. A shell may have gaps between its marks, so its centre is a mean and needn't be a level. Weight in a distant band can pull a mark far out, and the centre too.", "Densities of states are of both spins, and are converged to about 5%, except beside narrow peaks and in dips. Those at the Fermi level are averaged over about 0.1 eV, so beside a steep edge they take in its tail.", "The rest of the states lies in shells that aren't named, such as most elements' outer s, or in no orbital, as between the atoms. Most metals' empty p shells aren't projected on, so their neighbours' counts and shares take in part of that weight.", "The d shell of Sc is wide enough to take in part of the neighbours' states, so its weight in the filled states and at the Fermi level can be too high."], "values": {"filled_shells": {"Sc 3d": {"electrons_per_atom": 1.7, "centre_eV": -2.32, "lower_mark_eV": -4.5, "upper_mark_eV": -0.3}, "Pd 4d": {"electrons_per_atom": 9.3, "centre_eV": -3.65, "lower_mark_eV": -4.5, "upper_mark_eV": -2.5}, "Ga 4s": {"electrons_per_atom": 1.3, "centre_eV": -6.56, "lower_mark_eV": -7.8, "upper_mark_eV": -2.2}, "Ga 4p": {"electrons_per_atom": 2.8, "centre_eV": -2.43, "lower_mark_eV": -4.8, "upper_mark_eV": -0.5}}, "states_at_the_fermi_level_per_eV_per_atom": 0.63, "mean_states_per_eV_per_atom_in_ranges_from_the_fermi_level": {"−1.5 to 0 eV": 0.53, "−0.3 to 0 eV": 0.61, "0 to 0.3 eV": 0.65, "0 to 1.5 eV": 1.07}, "shares_at_the_fermi_level_percent": {"Sc 3d": 55, "Pd 4d": 14, "Ga 4p": 8, "the rest": 23}, "states_at_the_fermi_level_per_eV_per_atom_of_its_element": {"Sc 3d": 0.68, "Pd 4d": 0.21, "Ga 4s": 0.035, "Ga 4p": 0.59}}, "structure": {"cell": {"a": 4.681, "b": 14.03, "c": 6.594}, "sites": [["Sc", "4k", 0, 0, 0.2456], ["Sc", "8n", 0, 0.3316, 0.2501], ["Pd", "2b", 0.5, 0, 0], ["Pd", "4i", 0, 0.1684, 0], ["Pd", "4j", 0, 0.1601, 0.5], ["Ga", "2c", 0.5, 0, 0.5]], "relaxed_in": "r²SCAN", "starting_structure": "a calculated one from the Alexandria database"}, "ground_state": {"method": "r²SCAN", "program": "our DFT code", "energy_above_hull_meV_per_atom": 6, "magnetic_order": "none"}, "notes_on_the_results": {"notes": ["Within 1.5 eV of the Fermi level the density of states, per eV and atom and averaged over about 0.1 eV, is highest (1.55) at +1.45 eV. Within 1.5 eV of the Fermi level it is lowest (0.41) at the lower end of that range."]}, "run_times": {"this_property": ["Our DFT code, r²SCAN single point with density of states (12 atoms, 384 k-points, 2,250-point k-mesh for the density of states): 54 s on 16 vCPUs (AMD EPYC)."]}}